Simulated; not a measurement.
{"material": "AlN with La on 4.17% of the cation sites, stress-free", "series": ["AlN with 2 X on cation sites, in a cell of 48 formula units, stress-free: the element X changes", "Wurtzites with 2 La on cation sites, in a cell of 48 formula units, stress-free: the host changes", "AlN with n La on cation sites, in a cell of 48 formula units, stress-free: the number n changes"], "method": "Plane-wave PAW DFT in our DFT code, with static nuclei, in a neutral periodic cell of 48 formula units, Al46La2N48. Structures were searched with the learned potential PET-MAD, which also proposed the steps, and relaxed on r²SCAN+rVV10's forces at the k-point (¼, ¼, ¼). Values in r²SCAN, PBEsol and LDA are each relaxed again in that functional, on its own lattice, and HSE06's are single points on the r²SCAN+rVV10 structures. Energies, gaps and charges are taken on four k-points that include Γ, after a search for lower electronic states, which also tries spin in the main method, and in the others if the gap is narrow. A gap is between the last filled and the first empty level there, a defect's included. The smooth cutoff is centred at 570 eV, or 510 eV in HSE06. The cell's size and c/a are free, and it keeps its hexagonal or cubic shape. The cations are in one fixed quasi-random arrangement. Coordinations are Hoppe's effective ones, with their weighted bond lengths. The layered structure is the wurtzite's own cell, relaxed with each column's mean buckling held at zero, so it needn't be a minimum. Rock salt and zinc blende have a quasi-random arrangement of their own. Two cells' levels are lined up by the mean electrostatic potential at their N atoms. There is no vibrational, surface or interface energy.", "known_errors": ["The checks against measurements give mean differences, for r²SCAN+rVV10 unless another method is named. Our marks were set beforehand. A value's is in brackets, and changes between compositions or stresses have to be within 50% of their size, with 80% going the right way.", "The lattice constant a, against AlScN and GaScN films: 0.8% off on 13 values (mark 1%); the changes are 31% off; 9 of 9 go the right way. This met our marks.", "The ratio c/a, against AlScN, AlBN, GaScN and ZnMgO films: 0.9% off on 20 values (mark 1.5%); the changes are 33% off; 12 of 12 go the right way. This met our marks.", "The HSE06 gap, against AlScN, AlBN, AlYN and ZnMgO films: 12% off on 13 values (mark 10%); the changes are 39% off; 7 of 8 go the right way. This missed our marks.", "The dopant's share past which rock salt is lower than wurtzite, against where it first appears in films: 33% off on 4 values (mark 25%). This missed our marks. It's 49% against 35 to 40% in AlScN, 37% against 58% in ZnMgO, and 19% against 30% in AlCrN.", "Other dopants weren't checked, nor the effects of vacancies or strain.", "VASP's r²SCAN+rVV10 differs by 1% on 7 energies (of 339 meV per formula unit on average).", "In undoped crystals, on 33 energies (of 350 meV per formula unit on average), the differences from the RPA are 3% for r²SCAN+rVV10, 5% for r²SCAN, 9% for PBEsol, 6% for LDA and 4% for HSE06.", "A doped cell's stress-free phases are searched twice, the second time harder. So a lower form may remain.", "Another quasi-random arrangement of the dopants changed 36 energies between phases by 5% on average, and 27 meV per formula unit at most."], "energy_over_the_wurtzite_phase_meV_per_formula_unit": {"layered hexagonal (held flat)": {"r²SCAN+rVV10": 268.0, "r²SCAN": 276.7, "PBEsol": 224.4, "LDA": 225.8, "HSE06": 262.3, "methods_agree_on_the_sign": "yes"}, "rock salt": {"r²SCAN+rVV10": 429.6, "r²SCAN": 469.9, "PBEsol": 318.5, "LDA": 313.5, "HSE06": 417.7, "methods_agree_on_the_sign": "yes"}, "zinc blende": {"r²SCAN+rVV10": 53.6, "r²SCAN": 53.8, "PBEsol": 49.8, "LDA": 50.6, "HSE06": 57.8, "methods_agree_on_the_sign": "yes"}}, "lowest_of_these": {"r²SCAN+rVV10": "wurtzite", "r²SCAN": "wurtzite", "PBEsol": "wurtzite", "LDA": "wurtzite", "HSE06": "wurtzite"}, "changes": {"from": "AlN, stress-free", "the layered hexagonal (held flat) phase's energy over the wurtzite phase's, in meV per formula unit": {"r²SCAN+rVV10": 50.6, "r²SCAN": 49.3, "PBEsol": 39.7, "LDA": 44.6, "HSE06": 46.4, "methods_agree_on_the_sign": "yes"}, "the rock salt phase's energy over the wurtzite phase's, in meV per formula unit": {"r²SCAN+rVV10": 128.7, "r²SCAN": 127.7, "PBEsol": 109.8, "LDA": 119.5, "HSE06": 127.3, "methods_agree_on_the_sign": "yes"}, "the zinc blende phase's energy over the wurtzite phase's, in meV per formula unit": {"r²SCAN+rVV10": 5.7, "r²SCAN": 5.5, "PBEsol": 5.3, "LDA": 5.5, "HSE06": 5.5, "methods_agree_on_the_sign": "yes"}, "the wurtzite phase's gap, in eV": {"r²SCAN+rVV10": -0.93, "r²SCAN": -0.92, "PBEsol": -0.84, "LDA": -0.96, "HSE06": -0.84, "methods_agree_on_the_sign": "yes"}, "the wurtzite phase's last filled and first empty levels, in eV": {"HSE06": [0.42, -0.42]}}, "phases": {"wurtzite": {"search": "PET-MAD relaxed 51 starts, of which 51 kept this phase, and r²SCAN+rVV10 refined 2.", "r²SCAN+rVV10": {"a_A": 3.138, "c_A": 5.03, "c_over_a": 1.603, "mean_u": 0.3818, "least_and_most_buckling_of_a_column_A": [0.34, 0.66], "volume_per_cation_site_A3": 21.45, "by_element": {"Al": {"coordination": 4.0, "bond_A": 1.897, "bader_charge_e": 2.5}, "La": {"coordination": 4.0, "bond_A": 2.299, "bader_charge_e": 1.8}, "N": {"coordination": 3.9, "bond_A": 1.898, "bader_charge_e": -2.47}}}, "r²SCAN": {"a_A": 3.142, "c_A": 5.037}, "PBEsol": {"a_A": 3.147, "c_A": 5.037}, "LDA": {"a_A": 3.122, "c_A": 4.998}, "gap_eV": {"r²SCAN+rVV10": 3.96, "r²SCAN": 3.98, "PBEsol": 3.27, "LDA": 3.46, "HSE06": 4.79}}, "layered hexagonal (held flat)": {"r²SCAN+rVV10": {"a_A": 3.326, "c_A": 4.245, "c_over_a": 1.276, "mean_u": 0.5, "least_and_most_buckling_of_a_column_A": [0.0, 0.0], "volume_per_cation_site_A3": 20.34, "by_element": {"Al": {"coordination": 4.5, "bond_A": 1.948, "bader_charge_e": 2.52}, "La": {"coordination": 5.0, "bond_A": 2.288, "bader_charge_e": 1.76}, "N": {"coordination": 4.3, "bond_A": 1.949, "bader_charge_e": -2.49}}}, "r²SCAN": {"a_A": 3.329, "c_A": 4.254}, "PBEsol": {"a_A": 3.339, "c_A": 4.242}, "LDA": {"a_A": 3.314, "c_A": 4.201}, "gap_eV": {"r²SCAN+rVV10": 3.38, "r²SCAN": 3.4, "PBEsol": 2.78, "LDA": 2.97, "HSE06": 4.13}, "last_filled_and_first_empty_levels'_shifts_from_the_wurtzite_phase_eV": {"HSE06": [0.84, 0.19]}}, "rock salt": {"search": "PET-MAD relaxed 51 starts, of which 51 kept this phase, and r²SCAN+rVV10 refined 2.", "r²SCAN+rVV10": {"a_A": 4.115, "volume_per_cation_site_A3": 17.42, "by_element": {"Al": {"coordination": 5.8, "bond_A": 2.037, "bader_charge_e": 2.53}, "La": {"coordination": 6.0, "bond_A": 2.292, "bader_charge_e": 1.74}, "N": {"coordination": 5.7, "bond_A": 2.042, "bader_charge_e": -2.5}}}, "r²SCAN": {"a_A": 4.12}, "PBEsol": {"a_A": 4.123}, "LDA": {"a_A": 4.089}, "gap_eV": {"r²SCAN+rVV10": 4.59, "r²SCAN": 4.62, "PBEsol": 3.88, "LDA": 3.97, "HSE06": 5.2}, "last_filled_and_first_empty_levels'_shifts_from_the_wurtzite_phase_eV": {"HSE06": [0.46, 0.87]}}, "zinc blende": {"search": "PET-MAD relaxed 51 starts, of which 51 kept this phase, and r²SCAN+rVV10 refined 2.", "r²SCAN+rVV10": {"a_A": 4.415, "volume_per_cation_site_A3": 21.51, "by_element": {"Al": {"coordination": 4.0, "bond_A": 1.898, "bader_charge_e": 2.49}, "La": {"coordination": 4.0, "bond_A": 2.286, "bader_charge_e": 1.78}, "N": {"coordination": 3.9, "bond_A": 1.9, "bader_charge_e": -2.46}}}, "r²SCAN": {"a_A": 4.42}, "PBEsol": {"a_A": 4.424}, "LDA": {"a_A": 4.389}, "gap_eV": {"r²SCAN+rVV10": 3.37, "r²SCAN": 3.41, "PBEsol": 2.73, "LDA": 2.76, "HSE06": 4.06}, "last_filled_and_first_empty_levels'_shifts_from_the_wurtzite_phase_eV": {"HSE06": [0.01, -0.72]}}}, "r²SCAN+rVV10_structure_of_the_wurtzite_phase": {"cell_A": [[9.415, 0.0, 0.0], [0.0, 10.872, 0.0], [0.0, 0.0, 10.06]], "fractional_positions": {"Al": "0.9989 0.0022 0.0006; 0.1635 0.2533 0.9999; 0.0030 0.1679 0.2500; 0.1649 0.4201 0.2498; 0.9962 0.9978 0.4985; 0.1645 0.2605 0.4985; 0.0013 0.1664 0.7481; 0.1664 0.4180 0.7491; 0.9992 0.4997 0.9995; 0.1660 0.7463 0.0016; 0.0035 0.6682 0.2484; 0.1603 0.9130 0.2418; 0.9953 0.4997 0.4994; 0.1601 0.7444 0.4975; 0.0024 0.6651 0.7514; 0.1634 0.9144 0.7611; 0.3320 0.0014 0.9993; 0.5015 0.2508 0.0007; 0.3296 0.1757 0.2424; 0.4996 0.4096 0.2478; 0.5016 0.2589 0.4975; 0.3318 0.1703 0.7612; 0.4968 0.4146 0.7514; 0.3328 0.4996 0.9996; 0.4946 0.7501 0.9920; 0.3279 0.6682 0.2485; 0.4997 0.9180 0.2385; 0.3341 0.5016 0.4979; 0.5038 0.7453 0.5130; 0.3303 0.6659 0.7498; 0.5017 0.9184 0.7629; 0.6697 0.0020 0.0003; 0.8343 0.2482 0.9995; 0.6666 0.1650 0.2485; 0.8340 0.4078 0.2472; 0.6724 0.9949 0.4961; 0.8330 0.2468 0.4989; 0.6656 0.1662 0.7477; 0.8361 0.4125 0.7521; 0.6673 0.4933 0.9924; 0.8393 0.7539 0.9920; 0.8410 0.9227 0.2481; 0.6705 0.4941 0.5146; 0.8382 0.7517 0.5136; 0.6682 0.6655 0.7461; 0.8341 0.9200 0.7504", "La": "0.3365 0.0022 0.4977; 0.6664 0.6679 0.2570", "N": "0.0023 0.0067 0.1879; 0.1621 0.2562 0.1877; 0.0028 0.1662 0.4412; 0.1629 0.4247 0.4396; 0.0028 0.9999 0.6894; 0.1677 0.2510 0.6898; 0.0010 0.1670 0.9377; 0.1660 0.4181 0.9392; 0.9963 0.5008 0.1903; 0.1660 0.7461 0.1888; 0.9931 0.6631 0.4399; 0.1395 0.9010 0.4269; 0.9988 0.4993 0.6894; 0.1662 0.7509 0.6886; 0.0022 0.6641 0.9381; 0.1632 0.9137 0.9496; 0.3291 0.0051 0.1976; 0.5009 0.2459 0.1879; 0.3323 0.2017 0.4264; 0.5056 0.4240 0.4395; 0.3314 0.0010 0.7290; 0.4974 0.2484 0.6888; 0.3317 0.1710 0.9488; 0.4961 0.4151 0.9384; 0.3348 0.4999 0.1914; 0.4703 0.7614 0.1732; 0.3356 0.6689 0.4413; 0.5315 0.8936 0.4227; 0.3333 0.5000 0.6880; 0.4961 0.7536 0.7009; 0.3297 0.6640 0.9366; 0.5033 0.9194 0.9480; 0.6703 0.0000 0.1883; 0.8358 0.2436 0.1902; 0.6636 0.1642 0.4401; 0.8316 0.4131 0.4399; 0.6641 0.9990 0.6879; 0.8336 0.2474 0.6884; 0.6666 0.1675 0.9382; 0.8374 0.4131 0.9390; 0.6672 0.4703 0.1764; 0.8618 0.7666 0.1763; 0.6726 0.6614 0.4902; 0.8351 0.9142 0.4401; 0.6672 0.4930 0.7022; 0.8387 0.7531 0.7011; 0.6677 0.6658 0.9444; 0.8339 0.9214 0.9371"}}, "run_times": ["one phase's search with PET-MAD, and its r²SCAN+rVV10 relaxations in our DFT code, 3 runs (96 atoms): 136 to 162 s each on 4 vCPUs (AMD EPYC).", "one phase's search with PET-MAD, and its r²SCAN+rVV10 relaxations in our DFT code, 3 runs (96 atoms): 111 to 169 s each on 8 vCPUs (AMD EPYC).", "one route's r²SCAN+rVV10 relaxations and elastic bands in our DFT code, with starts and steps from PET-MAD (96 atoms): 657 s on 4 vCPUs (AMD EPYC).", "r²SCAN+rVV10 single points in our DFT code, with a search for lower electronic states and Bader charges (96 atoms): 332 s on 8 vCPUs (AMD EPYC).", "the phases, bands and saddle relaxed again in r²SCAN, in our DFT code, with steps from PET-MAD (96 atoms): 391 s on 4 vCPUs (AMD EPYC).", "r²SCAN single points in our DFT code, with a search for lower electronic states (96 atoms): 62 s on 8 vCPUs (AMD EPYC).", "the phases, bands and saddle relaxed again in PBEsol, in our DFT code, with steps from PET-MAD (96 atoms): 365 s on 4 vCPUs (AMD EPYC).", "PBEsol single points in our DFT code, with a search for lower electronic states (96 atoms): 79 s on 8 vCPUs (AMD EPYC).", "the phases, bands and saddle relaxed again in LDA, in our DFT code, with steps from PET-MAD (96 atoms): 325 s on 4 vCPUs (AMD EPYC).", "LDA single points in our DFT code, with a search for lower electronic states (96 atoms): 40 s on 8 vCPUs (AMD EPYC).", "HSE06 single points in our DFT code, with a search for lower electronic states (96 atoms): 34 s on one H200."]}